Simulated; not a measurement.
{"formula": "RuOI2", "space_group": "Immm", "property": "Bader charges", "method": {"name": "r²SCAN+rVV10, with Bader's analysis of the density", "program": "our DFT code", "known_error": "In our tests on over 100 crystals, our DFT code's and VASP's mean charges of an element differed by 0.01 e in the median, and by about 0.3 e at most, in perchlorates, where our DFT code's match a calculation with all the electrons."}, "notes": ["A Bader charge is not an oxidation state: in a salt it's usually smaller, and in an alloy it also counts how the atoms share the space.", "Our own script averages the atoms' charges, and gives any maximum of the density on a bond between two like atoms of a non-metal or metalloid to those atoms.", "Electrons between the atoms, as in an electride, count as an atom's unless the density has a maximum there.", "The values leave out spin–orbit coupling.", "The remaining notes are on the crystal's structure and ground state.", "Without a U, r²SCAN+rVV10 can turn an insulating oxide or halide with moments into a metal.", "The magnetic orders were compared without spin–orbit coupling, which is strong on Ru, and can change which is lowest.", "r²SCAN+rVV10 can give a metal moments that are too large, or that the real one lacks, and can choose the wrong order."], "structure": {"cell": {"a": 3.736, "b": 4.002, "c": 13.077}, "sites": [["Ru", "2a", 0, 0, 0], ["O", "2b", 0, 0.5, 0.5], ["I", "4j", 0.5, 0, 0.3587]], "relaxed_in": "r²SCAN+rVV10", "starting_structure": "a calculated one, made by putting other elements into a structure from the Materials Project or the Crystallography Open Database and relaxing it with the learned potential PET-OMat"}, "values": {"mean_charges_e": {"Ru": 1.15, "O": -0.89, "I": -0.13}, "mean_basin_volumes_Å3": {"Ru": 14.2, "O": 12.9, "I": 35.3}}, "ground_state": {"method": "r²SCAN+rVV10", "program": "our DFT code", "energy_above_hull_meV_per_atom": 52, "magnetic_order": "antiferromagnetic"}, "notes_on_the_results": {"notes": ["The remaining notes are on the crystal's structure and ground state.", "The crystal's relaxation began in space group C2/m with 4 atoms in the primitive cell, and ended within 0.03 Å of the higher symmetry of space group Immm.", "Spin–orbit coupling takes the ground state's density of states at the Fermi level from 0.11 to 0.07 per eV per atom."]}, "run_times": {"this_property": ["Our DFT code, r²SCAN+rVV10 single point with Bader charges (8 atoms, 480 k-points, spin-polarised): 2.0 min on 16 vCPUs (Intel Xeon)."]}}